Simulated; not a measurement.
{"formula": "NaFeF3", "space_group": "Cmcm", "property": "surface energy and band edges", "of": {"face": "(0 1 1)", "termination": "F, with F at 0.15 Å and F at 0.70 Å beneath it as cut"}, "method": {"name": "r²SCAN+U (U = 2.5 eV on Fe) on a slab, with HSE06 for the band edges that are marked so", "program": "dft", "known_error": "Magnets with a gap are untested, and on ten faces of other crystals ionisation energies were on average 0.8 eV too low in r²SCAN and 0.4 eV off in HSE06, and up to 1.7 and 1.1 too low. No slab in those tests had a U."}, "notes": ["The slab was started in the crystal's magnetic order, and no other was tried at the face.", "The band edges are the crystal's own, and leave out the face's states in the gap.", "The moments are sizes, for each element's outermost atoms, however deep those lie. Each is within a sphere whose radius is about 0.4 of its atom's shortest bond, so a change in that bond at the face changes the value by that alone.", "The cut breaks 15.3 Na–F (2.42 to 2.58 Å) and 5.1 Fe–F (2.03 Å) bonds per nm², for the two new faces together.", "The slab is bare and stoichiometric. A learned potential (PET-OMat) chose its cut and starting positions, from which r²SCAN+U relaxed it, with its middle held. A reconstruction may have been missed.", "The remaining notes are on the crystal's structure and ground state.", "The measured crystal that matches it was made under high pressure, and may be only metastable at normal pressure.", "In our tests on five chlorides and bromides, the gap in r²SCAN with a U was up to 1.5 eV too narrow. We have tested no fluoride, whose gap may be several eV too narrow.", "r²SCAN+U can choose the wrong magnetic order, or give one to a crystal that really has none."], "caution": "Some of these results are doubtful; see the notes after them.", "values": {"surface_energy_J_per_m2": 0.59, "ionisation_energy_eV": 5.87, "electron_affinity_eV": 2.72, "ionisation_energy_hse06_eV": 6.08, "electron_affinity_hse06_eV": 2.31, "gap_at_face_eV": 1.06, "filled_surface_states_above_valence_top_eV": 1.18, "empty_surface_states_below_conduction_bottom_eV": 0.9, "tensile_surface_stress_averaged_over_directions_N_per_m": 0.3, "outer_atoms_move_out_from_slab_middle_A": {"F": -0.12}, "moment_within_spheres_of_topmost_atoms_μB": {"Fe": 3.38}, "their_moment_within_spheres_in_the_crystal_μB": {"Fe": 3.47}}, "structure": {"cell": {"a": 3.123, "b": 10.176, "c": 7.372}, "sites": [["Na", "4c", 0, 0.25, 0.25], ["Fe", "4a", 0, 0, 0], ["F", "4c", 0, 0.9159, 0.25], ["F", "8f", 0, 0.3684, 0.5588]], "relaxed_in": "r²SCAN+U (U = 2.5 eV on Fe)", "starting_structure": "a measured one from the Crystallography Open Database", "slab": {"atoms": 60, "thickness_A": 17.9, "surface_cell": {"a": 3.12, "b": 12.57, "gamma": 90.0}}}, "ground_state": {"method": "r²SCAN+U", "program": "dft", "energy_above_hull_meV_per_atom": 5, "magnetic_order": "antiferromagnetic"}, "notes_on_the_results": {"notes": ["Those differ slightly, which adds to the error of any difference between the runs, and can by itself fail a check.", "In HSE06 the crystal and the slab may have their open shells in different states, so its band edges are less sure.", "The surface stress isn't converged with thickness: a thinner slab gives 0.1 N/m.", "In the slab's middle, the orbitals that have a U started from the crystal's own filling. Near its faces they went on from a thinner slab's, which had started from that too. The free atoms were slightly shaken. Some or all of the outer Fe ions ended in another filling than the crystal's. The outer ions' other fillings weren't searched, and one may lie lower."]}, "run_times": {"this_property": ["The learned potential PET-OMat, first guess at the structure, which DFT may not use (10 atoms): 8 s on 4 vCPUs (AMD EPYC).", "The learned potential PET-OMat, screening and relaxations of candidate slabs, 3 runs (at most 96 atoms): from 58 s (1 face) to 4.5 min (13 faces) on 16 vCPUs (AMD EPYC), summing to 6.8 min.", "r²SCAN+U relaxation in a fixed cell, 8 runs (spin-polarised): from 19 s (10 atoms, 112 k-points, 4 steps) to 9.4 min (40 atoms, 12 k-points, cell with vacuum, 14 steps) on 16 vCPUs, summing to 30 min.", "r²SCAN+U single point, 4 runs (spin-polarised): from 19 s (10 atoms, 112 k-points) to 26 s (10 atoms, 126 k-points) on 4 vCPUs (AMD EPYC), summing to 95 s.", "r²SCAN+U single point, 9 runs (spin-polarised, cell with vacuum): from 18 s (20 atoms, 28 k-points) to 76 s (80 atoms, 9 k-points) on 16 vCPUs (AMD EPYC), summing to 6.5 min.", "r²SCAN+U single point with band energies, 3 runs (spin-polarised, cell with vacuum): from 73 s (30 atoms, 28 k-points, bands at 53 k-points) to 3.0 min (60 atoms, 14 k-points, bands at 29 k-points) on 16 vCPUs (AMD EPYC), summing to 6.8 min.", "r²SCAN+U single point with band energies, 2 runs (10 atoms, bands at 1 k-point, spin-polarised): 10 s (48 k-points) and 13 s (81 k-points) on 4 vCPUs (AMD EPYC).", "HSE06 single point with band energies (10 atoms, 48 k-points, bands at 1 k-point, spin-polarised): 30 s on 16 vCPUs (AMD EPYC).", "HSE06 single point, 3 runs (spin-polarised, cell with vacuum): from 6.5 min (20 atoms, 12 k-points) to 57 min (50 atoms, 4 k-points) on 16 vCPUs (AMD EPYC), summing to 1.8 h.", "r²SCAN+U relaxation in a fixed cell, with its SCF unconverged (20 atoms, 24 k-points, spin-polarised, cell with vacuum): 3.0 min on 16 vCPUs (AMD EPYC).", "r²SCAN+U relaxation in a fixed cell (20 atoms, 24 k-points, spin-polarised, cell with vacuum, 9 steps): 12 min on 16 vCPUs (AMD EPYC).", "Together these used 47 vCPU-hours.", "These runs were for 3 cuts of its faces together."]}}